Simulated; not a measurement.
{"formula": "KLiPaS3", "space_group": "Cmcm", "property": "Bader charges", "method": {"name": "r²SCAN, with Bader's analysis of the density", "program": "our DFT code", "known_error": "In our tests on over 100 crystals, our DFT code's and VASP's mean charges of an element differed by 0.01 e in the median, and by about 0.3 e at most, in perchlorates, where our DFT code's match a calculation with all the electrons."}, "notes": ["Sites are numbered by element in the order of the structure's list, and are given only where an element's atoms differ by 0.05 e or more.", "A Bader charge is not an oxidation state: in a salt it's usually smaller, and in an alloy it also counts how the atoms share the space.", "Our own script averages the atoms' charges, and gives any maximum of the density on a bond between two like atoms of a non-metal or metalloid to those atoms.", "The values leave out spin–orbit coupling.", "The remaining notes are on the crystal's structure and ground state.", "Few compounds of Pa have been made, so a missing competing phase is likelier than usual.", "A partly filled 5f shell has several states in r²SCAN, and a calculation can end in one that is up to 0.1 eV per atom above the lowest, with another gap and another ranking of the magnetic orders.", "r²SCAN puts the filled 5f levels of protactinium too high and the empty ones too low, so the real gap may be much wider than r²SCAN's.", "With spin–orbit coupling a gap in r²SCAN is usually too narrow, so it needn't be nearer the real one than the gap without.", "r²SCAN can choose the wrong magnetic order, or give one to a crystal that really has none."], "caution": "The crystal's structure or ground state is in some doubt; see the notes after the results.", "structure": {"cell": {"a": 4.131, "b": 13.732, "c": 10.638}, "sites": [["K", "4c", 0, 0.2599, 0.25], ["Li", "4c", 0, 0.5358, 0.25], ["Pa", "4a", 0, 0, 0], ["S", "4c", 0, 0.9429, 0.25], ["S", "8f", 0, 0.3759, 0.5571]], "relaxed_in": "r²SCAN", "starting_structure": "a calculated one from the Open Quantum Materials Database"}, "values": {"mean_charges_e": {"K": 0.85, "Li": 0.87, "Pa": 2.23, "S": -1.31}, "charges_of_unlike_sites_e": {"S1": -1.37, "S2": -1.29}, "mean_basin_volumes_Å3": {"K": 22.3, "Li": 3.4, "Pa": 20.5, "S": 34.9}}, "ground_state": {"method": "r²SCAN", "program": "our DFT code", "energy_above_hull_meV_per_atom": 0, "magnetic_order": "antiferromagnetic"}, "notes_on_the_results": {"notes": ["The remaining notes are on the crystal's structure and ground state.", "The ground state's moments on protactinium are the spins alone, without the orbital moments that spin–orbit coupling brings. The real moments on protactinium, and their order, may be quite different, or they may vanish."]}, "run_times": {"this_property": ["Our DFT code, r²SCAN single point with Bader charges (24 atoms, 72 k-points, spin-polarised): 82 s on 16 vCPUs (Intel Xeon)."]}}